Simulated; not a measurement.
{"material": "amorphous Si₈₁P₁₉ oxide", "nominal_atomic_percent": {"O": 67.69, "P": 6.14, "Si": 26.17}, "how_its_cells_were_made": "The learned potential PET-MAD-S 1.6 cooled 6 melts of about 99 atoms (starting temperature 4400 to 4500 K) at 97 to 99 K/ps, with its pressure corrected to DFT's, to 45% of their starting temperature, and then to 300 K in a few ps. VASP, in r²SCAN+rVV10 without spin, then relaxed each glass's atoms and volume at 0 K. Springs kept the hot anions from pairing. So fast a quench leaves more disorder than a real glass has, and the composition may really crystallise or unmix.", "cell": "Number 6 of 6. One cell's values scatter about the glass's.", "atoms_in_the_cell": {"O": 67, "P": 6, "Si": 26}, "structure": {"method": "A learned potential's quench, last relaxed in r²SCAN+rVV10 by our DFT code.", "cubic_cell_side_angstrom": 11.199, "positions_angstrom": {"O": [[9.25, 8.12, 10.1], [3.33, 9.03, 0.43], [5.77, 9.31, 7.38], [10.06, 7.72, 1.29], [9.75, 8.7, 7.44], [9.41, 0.09, 7.2], [10.78, 9.95, 5.36], [1.88, 8.26, 8.37], [8.35, 5.13, 1.6], [8.87, 1.88, 8.8], [7.49, 4.21, 3.96], [0.0, 1.09, 2.07], [3.28, 10.31, 7.5], [2.1, 3.26, 0.33], [4.64, 2.07, 9.41], [10.1, 3.31, 1.04], [5.71, 8.69, 1.68], [3.07, 4.06, 4.93], [0.05, 8.97, 2.95], [4.59, 2.1, 4.18], [8.23, 3.83, 10.4], [7.44, 7.29, 7.85], [7.04, 1.75, 4.88], [3.41, 8.6, 2.96], [4.78, 4.58, 8.5], [0.21, 6.16, 8.31], [6.98, 0.5, 7.87], [4.41, 11.2, 10.9], [6.19, 6.23, 11.0], [1.51, 10.86, 3.78], [10.01, 5.64, 10.88], [0.61, 10.42, 7.74], [6.69, 8.87, 9.73], [4.21, 8.91, 5.43], [2.07, 10.49, 9.88], [8.69, 10.66, 9.49], [9.73, 7.19, 3.67], [8.77, 1.07, 1.07], [7.99, 9.61, 0.61], [3.58, 3.85, 2.37], [0.75, 6.52, 2.57], [8.13, 8.06, 5.5], [2.65, 6.03, 9.45], [9.22, 2.25, 3.37], [4.38, 2.18, 0.79], [6.47, 1.33, 11.03], [2.11, 2.04, 3.29], [9.77, 4.3, 8.34], [7.19, 6.72, 3.42], [9.52, 6.16, 6.73], [4.85, 7.21, 8.6], [0.19, 4.48, 6.38], [3.15, 5.91, 6.94], [0.6, 7.46, 10.5], [6.54, 11.13, 2.09], [6.89, 2.45, 2.25], [2.28, 0.14, 1.27], [5.8, 5.08, 2.05], [5.37, 4.97, 6.02], [7.92, 9.17, 3.16], [5.25, 2.52, 6.72], [4.31, 4.56, 0.14], [3.7, 6.54, 4.5], [4.12, 6.7, 1.25], [7.22, 3.86, 7.86], [1.72, 8.45, 4.93], [5.08, 0.1, 5.77]], "P": [[3.43, 3.47, 0.88], [4.94, 1.44, 10.67], [8.36, 0.48, 8.31], [10.86, 7.49, 2.62], [10.6, 5.2, 7.36], [5.21, 5.71, 0.75]], "Si": [[8.45, 3.48, 8.83], [10.46, 10.07, 6.94], [4.16, 8.29, 1.59], [10.28, 7.22, 10.96], [3.32, 2.99, 3.76], [7.02, 9.6, 1.89], [7.25, 5.26, 2.76], [1.99, 9.88, 8.38], [2.94, 10.54, 0.04], [8.72, 7.56, 6.92], [9.17, 4.46, 0.38], [6.15, 8.13, 8.4], [4.58, 10.0, 6.56], [8.24, 7.81, 3.94], [9.87, 1.95, 1.9], [3.83, 5.35, 5.58], [1.49, 0.74, 2.57], [5.69, 3.95, 7.31], [7.67, 2.62, 3.69], [8.14, 9.3, 10.25], [3.24, 8.08, 4.48], [0.74, 9.57, 4.3], [7.18, 1.18, 1.3], [5.5, 1.6, 5.44], [3.88, 5.93, 8.4], [1.35, 6.96, 9.16]]}}, "density": {"method": "The volume that VASP's r²SCAN+rVV10 gave after the learned potential's quench.", "known_error": "It was 4% from the measured density (root mean square) in 45 oxide glasses and dense films.", "g_per_cm3": 2.35}, "thermal_conductivity": {"method": "Calculated by the harmonic theory of Allen and Feldman, in r²SCAN+rVV10 without spin, by our plane-wave PAW DFT code. That relaxed the cell's atoms again at its volume, to 0.003 eV/Å, and found its force constants by perturbation theory, at 500 eV and Γ. They were interpolated to 4×4×4 wavevectors, with the long-ranged forces of the Born charges. A mode's diffusivity sums its couplings to the others by the heat flux, and we gave that sum's delta function a Gaussian's standard deviation of 1.5 meV, which is four spacings of the lower half of the modes. The modes have Bose–Einstein statistics, and the structure is frozen at every temperature. Anharmonicity, the long free paths of sound waves, any electrons' heat and a film's interfaces are left out.", "known_error": "It usually reads low, and it failed its check on films. For about 55 bulk oxide glasses at room temperature, it gave a median 0.8 of the measured value, and 0.65 to 1.1 for eight in ten. About a quarter of those were measured as diffusivities, which we multiplied by our own heat capacities. For 19 oxide and nitride films the median was 0.8 too, but that range was 0.5 to 1.6, and it predicted the changes between one laboratory's films no better than assuming none. In–Zn and In–Ga–Zn oxides read 0.45 to 0.75, and no oxide of Hf or Zr could be checked. Other temperatures are nearly unchecked, and the cold values can be much lower still, as Si₃N₄'s was at 100 K.", "at_300_k_w_per_m_k": 0.923, "along_x_y_and_z_at_300_k_w_per_m_k": [0.884, 1.04, 0.844], "by_temperature_w_per_m_k": {"100 K": 0.457, "150 K": 0.637, "200 K": 0.763, "250 K": 0.854, "300 K": 0.923, "400 K": 1.02, "500 K": 1.08, "600 K": 1.11}}, "dielectric_response": {"method": "Perturbation theory in r²SCAN+rVV10 by our DFT code, on a shifted 2×2×2 mesh, with the ions' part from the harmonic modes at Γ. One soft mode can dominate that part in a cell.", "known_error": "These weren't themselves checked against measurements. In 356 oxide cells both constants were a median 2% above those of a method in VASP, whose static constant erred by about 25% against measured oxides. That one was 1.6 to 1.8 times too high for five of nine films with much La or Zr, and only 0.4 to 0.6 of the four highest measured constants, those of Nb₂O₅, SrTa₂O₆, LaLuO₃ and a bismuth borate.", "electronic_dielectric_constant": 2.22, "static_dielectric_constant": 4.06, "mean_born_charges_e": {"O": -1.58, "P": 3.38, "Si": 3.3}}, "run_times": ["r²SCAN+rVV10 relaxation, perturbation theory with a field and Allen–Feldman sums in our DFT code (99 atoms): 409 s on 16 vCPUs (AMD EPYC)."]}